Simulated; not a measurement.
{"formula": "BaNiRh2", "space_group": "R-3m", "property": "band gap", "method": {"name": "HSE06, without phonons or spin–orbit coupling", "program": "dft", "known_error": "In our tests HSE06 closed several narrow gaps, of up to 0.3 eV, and an optical one of 0.75 eV. A zero can also be false where the real crystal has a lower symmetry."}, "notes": ["The remaining notes are on the crystal's structure and ground state.", "r²SCAN can give a metal moments that are too large, or that the real one lacks, and can choose the wrong order."], "caution": "The crystal's structure or ground state is in some doubt; see the notes after the results.", "structure": {"cell": {"a": 4.328, "c": 16.57}, "sites": [["Ba", "3a", 0, 0, 0], ["Ni", "3b", 0, 0, 0.5], ["Rh", "6c", 0, 0, 0.1808]], "relaxed_in": "r²SCAN", "starting_structure": "a calculated one from the Alexandria database"}, "values": {"band_gap_eV": 0.0}, "ground_state": {"method": "r²SCAN", "program": "dft", "energy_above_hull_meV_per_atom": 58, "band_gap_eV": 0.0, "magnetic_order": "antiferromagnetic", "kind_of_order_is_decided_in_this_method": false}, "notes_on_the_results": {"notes": ["The remaining notes are on the crystal's structure and ground state.", "The magnetic order is undecided, since the lowest states are too close to rank with confidence."]}, "run_times": {"this_property": ["HSE06 single point with band energies (8 atoms, 100 k-points, bands at 7 k-points, spin-polarised): 8.5 min on 16 vCPUs (AMD EPYC).", "HSE06 single point (8 atoms, 100 k-points, spin-polarised): 2.4 min on 16 vCPUs (AMD EPYC).", "Together these used 2.9 vCPU-hours."]}}